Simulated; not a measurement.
{"formula": "U2CuSb4", "space_group": "P-4m2", "property": "magnetic ground state among collinear orders", "method": {"name": "r²SCAN", "program": "dft", "known_error": "On compounds of Ce, Yb and the actinides in our tests, it told rightly whether a magnet has a net moment or is an antiferromagnet in 29 of 41, and gave moments to 30 of 43 that have no magnetic order. Its competing phases and elements may have used any of our builds. Put on one zero, their energies agreed within 0.13 meV per atom in nine of ten, but about one magnetic run in fifty ended in another state."}, "notes": ["The moments are spins alone, and a site's is that within a sphere whose radius is about 0.4 of its atom's shortest bond.", "A label such as Sb2 counts that element's sites, in the structure's order.", "The values with spin–orbit coupling rest on a further run, with no atom moved and the spins started along c. All the others leave it out. A small change in an actinide's spin doesn't show that the coupling matters little.", "A partly filled 5f shell has several states in r²SCAN, and a calculation can end in one that is up to 0.1 eV per atom above the lowest, with another gap and another ranking of the magnetic orders. In our tests, r²SCAN's volumes for metals with moments on uranium ran from 4% too small to 7% too large.", "The moments on uranium are the spins alone, without the orbital moment, which opposes the spin and is usually as large or larger. The real moments on uranium, and their order, may be quite different, and in many such metals they vanish.", "The fillings of the 5f orbitals in these states weren't compared, so some of the difference between them may not be a coupling of the spins.", "DFT can miss strong correlation in the 5f bands of uranium, so the real states at the Fermi level may be quite different.", "r²SCAN can give a metal moments that are too large, or that the real one lacks, and can choose the wrong order."], "caution": "Some of these results are doubtful; see the notes after them.", "values": {"magnetic_order": "antiferromagnetic", "kind_of_order_is_decided_in_this_method": true, "net_moment_μB_per_formula_unit": 0.0, "site_moments_μB": {"U": [2.46, -2.46], "Sb2": [0.04, -0.04, 0.0]}, "with_spin_orbit": {"sizes_of_spin_moments_μB": {"U": 2.29}}, "without_it_on_the_same_k_points": {"sizes_of_spin_moments_μB": {"U": 2.46}}, "list_of_orders": [{"order": "the ground state's order (spins opposed in half of the U–U pairs at 4.37 Å, half at 5.45 Å and half at 5.85 Å)", "energy_meV_per_magnetic_atom": -34}, {"order": "spins opposed in all of the U–U pairs at 4.37 Å, half at 5.45 Å and half at 5.85 Å", "energy_meV_per_magnetic_atom": -20}, {"order": "spins opposed in none of the U–U pairs at 4.37 Å, none at 5.45 Å and all at 5.85 Å", "energy_meV_per_magnetic_atom": -11.7}, {"order": "spins opposed in none of the U–U pairs at 4.37 Å, all at 5.45 Å and all at 5.85 Å", "energy_meV_per_magnetic_atom": -10.5}, {"order": "parallel spins", "energy_meV_per_magnetic_atom": 0}]}, "structure": {"cell": {"a": 4.357, "c": 9.467}, "sites": [["U", "2g", 0, 0.5, 0.2387], ["Cu", "1a", 0, 0, 0], ["Sb", "1c", 0.5, 0.5, 0.5], ["Sb", "1d", 0, 0, 0.5], ["Sb", "2g", 0, 0.5, 0.8546]], "relaxed_in": "r²SCAN", "starting_structure": "a calculated one from the Alexandria database"}, "ground_state": {"method": "r²SCAN", "program": "dft", "energy_above_hull_meV_per_atom": 0}, "notes_on_the_results": {"notes": ["By their coarse meshes of k-points, the list's energies can be several meV off.", "Spins are opposed in half of the U–U pairs at 4.36 Å and in half at 5.47 Å.", "This is the lowest state found from eight collinear starts. The list's distances and energies, per U, are from rougher runs with fewer k-points, on the structure relaxed from parallel spins. With the two compared states relaxed and with the full k-points, this state lies 27 meV per U below parallel spins. The list leaves out further states, from +11.0 up."]}}